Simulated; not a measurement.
{"formula": "ZnGaAlS4", "space_group": "I-4", "property": "Raman spectrum", "method": {"name": "harmonic modes at Γ, from force constants, Born charges and Raman tensors by perturbation theory in r²SCAN, with Placzek's formula for a powder's areas at 532 nm and 300 K, off resonance", "program": "The DFT code, with our own scripts for the modes, their symmetries and their areas", "known_error": "In our tests on 40 insulators, half of 110 measured Raman lines were met within 1.4%, and nine in ten within 7%; the line of largest area was the one that is measured strongest in 8 of 10 crystals (whose spectra we took from memory), and no efficiency was set against a measured one."}, "notes": ["Strongest means of largest area. Widths aren't calculated, and a narrow line may stand taller.", "Only a few kinds of bond are examined in naming a mode's motion, so it may also stretch others.", "Stability away from Γ wasn't calculated.", "The remaining notes are on the crystal's structure and ground state.", "The gap in r²SCAN is typically 20 to 30% too narrow, by our tests."], "structure": {"cell": {"a": 5.311, "c": 10.383}, "sites": [["Zn", "2a", 0, 0, 0], ["Ga", "2c", 0, 0.5, 0.25], ["Al", "2b", 0, 0, 0.5], ["S", "8g", 0.2406, 0.2466, 0.6284]], "relaxed_in": "r²SCAN", "starting_structure": "a calculated one from the Materials Project"}, "values": {"lines_allowed_by_symmetry": 13, "strongest_line_cm-1": 228, "strongest_line_percent_of_area": 66, "strongest_line_efficiency_1e-9_per_cm_per_sr": 800, "total_efficiency_1e-9_per_cm_per_sr": 1200, "lines": [{"frequency_cm-1": 111, "symmetry": "E", "area_percent_of_strongest": 3, "kinetic_energy_and_motion": "Zn 46%, S 30%, Ga 23%"}, {"frequency_cm-1": 129, "symmetry": "B", "area_percent_of_strongest": 1, "kinetic_energy_and_motion": "Zn 59%, S 18%, Al 17%"}, {"frequency_cm-1": 169, "symmetry": "E", "area_percent_of_strongest": 11, "kinetic_energy_and_motion": "S 53%, Al 25%, Ga 19%"}, {"frequency_cm-1": 174, "symmetry": "B", "area_percent_of_strongest": 5, "kinetic_energy_and_motion": "S 52%, Ga 45%"}, {"frequency_cm-1": 228, "symmetry": "A", "area_percent_of_strongest": 100, "kinetic_energy_and_motion": "S 100%"}, {"frequency_cm-1": 264, "symmetry": "E", "area_percent_of_strongest": 3, "kinetic_energy_and_motion": "S 60%, Zn 28%"}, {"frequency_cm-1": 306, "symmetry": "B", "area_percent_of_strongest": 3, "kinetic_energy_and_motion": "S 64%, Zn 17%"}, {"frequency_cm-1": 321, "symmetry": "A", "area_percent_of_strongest": 12, "kinetic_energy_and_motion": "S 100%"}, {"frequency_cm-1": 342, "symmetry": "B", "area_percent_of_strongest": 3, "kinetic_energy_and_motion": "S 81%, Ga 18%; stretches Ga–S"}, {"frequency_cm-1": 350, "symmetry": "E", "area_percent_of_strongest": 2, "kinetic_energy_and_motion": "S 72%, Ga 25%; stretches Ga–S"}, {"frequency_cm-1": 364, "symmetry": "A", "area_percent_of_strongest": 5, "kinetic_energy_and_motion": "S 100%"}, {"frequency_cm-1": 425, "symmetry": "E", "area_percent_of_strongest": "<1", "kinetic_energy_and_motion": "Al 59%, S 41%; stretches Al–S"}, {"frequency_cm-1": 447, "symmetry": "B", "area_percent_of_strongest": "<1", "kinetic_energy_and_motion": "Al 58%, S 42%; stretches Al–S"}], "optical_modes_by_where_symmetry_allows_them": {"Raman": "3A", "Raman and infrared": "5B + 5E"}, "mean_electronic_permittivity": 5.1}, "ground_state": {"method": "r²SCAN", "program": "dft", "energy_above_hull_meV_per_atom": 3, "magnetic_order": "none"}, "notes_on_the_results": {"notes": ["In the vibration at 228 cm⁻¹, with the largest move of an atom taken as 0.1 Å, the first-order changes of length include +0.02 Å for Al–S (2.26 Å long), +0.04 Å for Ga–S (2.28 Å long) and +0.04 Å for Zn–S (2.34 Å long).", "Polar modes are given at their transverse frequencies, with only the Raman area that is scattered within about 15 cm⁻¹ of those. Their longitudinal and oblique waves scatter at other frequencies, up to 481 cm⁻¹, and are left out of the lines, the total and the shares."]}, "run_times": {"this_property": ["r²SCAN DFPT Γ-point phonons, permittivity and Born charges with their ground state (7 atoms, 75 k-points, further k-points of its own for the field's response): 15 s on 16 vCPUs (AMD EPYC).", "r²SCAN DFPT Raman tensors and χ⁽²⁾ with their ground state (7 atoms, 3×3×3 k-mesh, 5×5×5 k-mesh for the density and further k-points of its own for the field's response): 56 s on 16 vCPUs (AMD EPYC).", "Together these used 19 vCPU-minutes."]}}